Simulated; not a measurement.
{"formula": "Sr(BF4)(PF6)", "space_group": "P-62m", "property": "piezoelectric response", "method": {"name": "r²SCAN, from the Berry phases and stresses of strained cells, the Born charges and the vibrations at Γ, at 0 K", "program": "dft", "known_error": "In our tests of r²SCAN on three crystals like wurtzite, d₃₃ was 2 to 20% from the measured one, and a soft crystal's coefficients, or those whose electrons' and atoms' parts largely cancel, can be much further off."}, "notes": ["The remaining notes are on the crystal's structure and ground state.", "The gap of a halide in r²SCAN is typically 25 to 35% too narrow, by our tests."], "structure": {"cell": {"a": 10.005, "c": 5.909}, "sites": [["Sr", "1a", 0, 0, 0], ["Sr", "2d", "1/3", "2/3", 0.5], ["B", "3g", 0.2485, 0, 0.5], ["P", "3f", 0.5589, 0, 0], ["F", "3f", 0.4006, 0, 0], ["F", "3f", 0.7199, 0, 0], ["F", "6i", 0.1685, 0, 0.3064], ["F", "6k", 0.1312, 0.3955, 0.5], ["F", "12l", 0.1329, 0.6268, 0.1942]], "relaxed_in": "r²SCAN", "starting_structure": "a guess, made by putting other elements into another crystal's structure, and relaxing or resizing it with learned potentials"}, "values": {"largest_longitudinal_e_C_per_m2": null, "largest_longitudinal_d_pC_per_N": null, "largest_shear_d_pC_per_N": null, "size_of_hydrostatic_d_pC_per_N": null, "largest_longitudinal_g_mV_m_per_N": null, "largest_thickness_coupling_k2_percent": null, "largest_shear_thickness_coupling_k2_percent": null, "largest_clamped_film_e31f_C_per_m2": null, "largest_harvesting_figure_GPa": null, "e_C_per_m2": null, "d_pC_per_N": null}, "ground_state": {"method": "r²SCAN", "program": "dft", "energy_above_hull_meV_per_atom": 0, "magnetic_order": "none"}, "notes_on_the_results": {"notes": ["No reliable coefficients were found. A vibration at Γ is imaginary, at 39i cm⁻¹, so in r²SCAN the crystal would distort, unless zero-point motion or heat holds it. The response to a strain is given only at a minimum. That vibration's kinetic energy is 99% F. Moving the atoms along the vibration at 39i cm⁻¹ would lower the space group to P-6."]}, "run_times": {"this_property": ["r²SCAN DFPT Γ-point phonons, permittivity and Born charges with their ground state (39 atoms, 36 k-points, further k-points of its own for the field's response): 2.2 min on 16 vCPUs (AMD EPYC)."]}}